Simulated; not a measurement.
{"material": "amorphous Hf₀.₉Ti₀.₁O₂ on SiGe", "family": "amorphous insulators on silicon, germanium and other cubic channels", "design": {"channel": "SiGe", "host": "Hf", "guest": "Ti", "share": 0.1, "nitrogen": 0}, "what": "one periodic stack of amorphous Hf₀.₉Ti₀.₁O₂ and SiGe(001), with two interfaces", "formula": "Hf35Ti4Ge44O94Si44", "method": "A stack is periodic, with two abrupt interfaces on SiGe(001), and has no native oxide, interlayer, hydrogen or fixed charge. The insulator has just enough extra anions to take the electrons of the faces' cut bonds. The channel is an unstrained, ordered cell of eight atoms, and not a random alloy. The insulator was melted and quenched between the faces by the learned potential PET-MAD, with every mass set to 25 u, under restraints that keep the channel whole, its back bonds free of anions, the anions apart and the film unpolarised. Then r²SCAN relaxed it for up to about eight steps at one k-point, with the channel's inner planes held, and lined up the two sides by the potentials at their atoms. The insulator's edges are medians over 6 cells of the glass alone, which PET-MAD quenched and r²SCAN relaxed. They are from PBE0 with 1/ε∞ of exact exchange, in one snapshot of PET-MAD's zero-point and 300 K vibrations. The channel's edges are HSE06's at r²SCAN's lattice, with the valence edge raised as spin–orbit coupling raises r²SCAN's. The code is our DFT code, but for the channel's lattice and spin–orbit shift and the glass's ε∞, which are VASP's.", "check_against_measurements": {"summary": "This method failed its check, against internal photoemission from one group on 12 channels and photoemission from seven groups on silicon. Between channels, a change in the insulator's conduction edge over the channel's valence edge was 0.68 eV off (root mean square), where 0.5 was allowed and predicting no change gives 0.70. A change of insulator was 0.69 eV off for electrons, against 0.64, and 0.87 for holes, against 0.92. Without silica, both were about twice as far off as predicting no change. Against internal photoemission, the conduction edges of insulators other than silica lay 0.5 eV too low on silicon, on average, and 0.5 eV too high on germanium. Barriers for holes were 0.7 eV too high on average, and Al₂O₃'s and HfO₂'s on silicon 0.9 to 2.3 eV too high. Nine of the alloy channels weren't compared, SiGe among them. The channel's gap, which the barrier for electrons subtracts, is unchecked, as are the density, the permittivity and the bonds.", "properties": {}}, "caveats": ["The potential feels no long-range field, and it sets where the ions near the interface end up, and so the interface's dipole. Melting eight pairs again in r²SCAN moved their mean barriers by up to 0.7 eV, and the standard errors leave that out.", "A stack has a gap if r²SCAN gives it over 0.3 eV at its one k-point. The others are averaged in, and the mean is unsound if they are the majority.", "By our own rule, a cell is partly crystallised if its cations' strongest Bragg peak is over half a perfect crystal's. Glassy ones have 0.15 to 0.4 of it, and some lie between.", "The hybrid's gaps of these glasses can miss those of real films by about 2 eV either way. Silica's is 9.9 eV against a measured 8.9 (Afanas'ev and Stesmans, 2000)."], "this_stack": {"electron_barrier_ev": 1.999, "hole_barrier_ev": 2.947, "r2scan_gap_at_one_k_point_ev": 0.621}, "mean_of_all_stacks": {"electron_barrier_ev": 1.867, "hole_barrier_ev": 3.077, "percent_with_a_gap": 100.0}, "partly_crystallised": false, "strongest_bragg_peak_of_the_cations": 0.256, "mean_atom_of_the_channel_faces": {"bonds_to_insulator_anions": 1.938, "bonds_to_insulator_cations": 0.0, "bonds_along_the_face": 0.0, "share_with_under_four_bonds": 0.062}, "largest_force_left_ev_angstrom": 0.103, "quench_ps": 13.8, "structure_from_learned_potential": {"lattice_angstrom": [[11.106, 0.0, 0.0], [0.0, 11.106, 0.0], [0.0, 0.0, 30.514]], "sites_fractional": [["Si", 0.0253, 0.0451, 0.4607], ["Ge", 0.241, 0.2453, 0.4428], ["Si", 0.011, 0.5431, 0.4635], ["Ge", 0.2278, 0.7389, 0.4471], ["Si", 0.5326, 0.0239, 0.4607], ["Ge", 0.737, 0.2401, 0.4487], ["Si", 0.5276, 0.5362, 0.4629], ["Ge", 0.7504, 0.7408, 0.4533], ["Si", 0.1077, 0.3918, 0.4131], ["Ge", 0.3924, 0.12, 0.4094], ["Si", 0.1075, 0.8866, 0.4114], ["Ge", 0.3839, 0.6232, 0.411], ["Si", 0.6133, 0.3854, 0.4121], ["Ge", 0.8842, 0.1265, 0.4085], ["Si", 0.6244, 0.8816, 0.4121], ["Ge", 0.8846, 0.6256, 0.4075], ["Si", 0.005, 0.2547, 0.3645], ["Ge", 0.2462, 0.0005, 0.3657], ["Si", 0.0028, 0.7549, 0.3634], ["Ge", 0.2478, 0.5009, 0.366], ["Si", 0.5047, 0.2553, 0.3642], ["Ge", 0.7505, 0.0005, 0.3648], ["Si", 0.5054, 0.7526, 0.3656], ["Ge", 0.747, 0.5004, 0.3652], ["Si", 0.1223, 0.125, 0.3185], ["Ge", 0.3778, 0.375, 0.3185], ["Si", 0.1223, 0.625, 0.3185], ["Ge", 0.3778, 0.875, 0.3185], ["Si", 0.6223, 0.125, 0.3185], ["Ge", 0.8778, 0.375, 0.3185], ["Si", 0.6223, 0.625, 0.3185], ["Ge", 0.8778, 0.875, 0.3185], ["Si", 0.0027, 0.0, 0.273], ["Ge", 0.2472, 0.25, 0.273], ["Si", 0.0027, 0.5, 0.273], ["Ge", 0.2472, 0.75, 0.273], ["Si", 0.5027, 0.0, 0.273], ["Ge", 0.7472, 0.25, 0.273], ["Si", 0.5027, 0.5, 0.273], ["Ge", 0.7472, 0.75, 0.273], ["Si", 0.1223, 0.375, 0.2275], ["Ge", 0.3778, 0.125, 0.2275], ["Si", 0.1223, 0.875, 0.2275], ["Ge", 0.3778, 0.625, 0.2275], ["Si", 0.6223, 0.375, 0.2275], ["Ge", 0.8778, 0.125, 0.2275], ["Si", 0.6223, 0.875, 0.2275], ["Ge", 0.8778, 0.625, 0.2275], ["Si", 0.0027, 0.25, 0.182], ["Ge", 0.2472, 0.0, 0.182], ["Si", 0.0027, 0.75, 0.182], ["Ge", 0.2472, 0.5, 0.182], ["Si", 0.5027, 0.25, 0.182], ["Ge", 0.7472, 0.0, 0.182], ["Si", 0.5027, 0.75, 0.182], ["Ge", 0.7472, 0.5, 0.182], ["Si", 0.1223, 0.125, 0.1365], ["Ge", 0.3778, 0.375, 0.1365], ["Si", 0.1223, 0.625, 0.1365], ["Ge", 0.3778, 0.875, 0.1365], ["Si", 0.6223, 0.125, 0.1365], ["Ge", 0.8778, 0.375, 0.1365], ["Si", 0.6223, 0.625, 0.1365], ["Ge", 0.8778, 0.875, 0.1365], ["Si", 0.0102, 0.9956, 0.0873], ["Ge", 0.2445, 0.2472, 0.0917], ["Si", 0.0054, 0.5005, 0.0899], ["Ge", 0.2492, 0.7421, 0.0886], ["Si", 0.5065, 0.9999, 0.0935], ["Ge", 0.7519, 0.2418, 0.0874], ["Si", 0.5083, 0.4956, 0.0889], ["Ge", 0.7575, 0.737, 0.0931], ["Si", 0.1244, 0.3731, 0.0453], ["Ge", 0.3769, 0.1192, 0.0497], ["Si", 0.1239, 0.8586, 0.0395], ["Ge", 0.3841, 0.6187, 0.0426], ["Si", 0.62, 0.3623, 0.0411], ["Ge", 0.89, 0.1207, 0.039], ["Si", 0.6331, 0.8693, 0.0547], ["Ge", 0.879, 0.6174, 0.0422], ["Si", 0.9929, 0.2754, 0.9959], ["Ge", 0.2915, 0.9629, 0.0017], ["Si", 0.9791, 0.7527, 0.9932], ["Ge", 0.277, 0.4639, 0.9978], ["Si", 0.4753, 0.2469, 0.9997], ["Ge", 0.7694, 0.9579, 0.0026], ["Si", 0.5122, 0.7624, 0.0078], ["Ge", 0.7661, 0.4717, 0.9947], ["O", 0.3182, 0.4815, 0.7266], ["O", 0.6878, 0.9631, 0.9515], ["Hf", 0.2932, 0.1901, 0.8435], ["O", 0.8186, 0.7203, 0.789], ["Hf", 0.6078, 0.1546, 0.6099], ["Hf", 0.454, 0.8543, 0.8282], ["O", 0.2921, 0.5676, 0.8511], ["O", 0.6169, 0.0717, 0.8874], ["O", 0.0095, 0.2695, 0.6659], ["O", 0.2457, 0.3965, 0.6398], ["Hf", 0.5805, 0.8246, 0.6187], ["Hf", 0.3976, 0.7988, 0.7034], ["O", 0.9348, 0.0048, 0.6887], ["Hf", 0.7887, 0.0049, 0.8956], ["Ti", 0.0401, 0.2155, 0.8937], ["O", 0.9184, 0.7452, 0.709], ["Hf", 0.2179, 0.9033, 0.6308], ["O", 0.8113, 0.8477, 0.8642], ["O", 0.9163, 0.1117, 0.9114], ["Hf", 0.2185, 0.9218, 0.89], ["O", 0.0521, 0.8772, 0.8727], ["O", 0.1291, 0.6265, 0.4698], ["Hf", 0.778, 0.3393, 0.5545], ["O", 0.3312, 0.3451, 0.8044], ["O", 0.2262, 0.5029, 0.9455], ["O", 0.0946, 0.7696, 0.778], ["O", 0.309, 0.0891, 0.7929], ["O", 0.4772, 0.7436, 0.5655], ["O", 0.4445, 0.2201, 0.6164], ["Hf", 0.9094, 0.9215, 0.6318], ["Hf", 0.0038, 0.1242, 0.5677], ["O", 0.3879, 0.0054, 0.8707], ["O", 0.2333, 0.7989, 0.5814], ["O", 0.8453, 0.4641, 0.8153], ["O", 0.4564, 0.2584, 0.8646], ["O", 0.159, 0.3194, 0.8587], ["O", 0.2286, 0.8929, 0.7085], ["Ti", 0.2936, 0.1626, 0.6101], ["Hf", 0.6158, 0.1829, 0.8366], ["O", 0.7346, 0.5979, 0.866], ["O", 0.2402, 0.7742, 0.9267], ["O", 0.8013, 0.3507, 0.7088], ["Hf", 0.7381, 0.7385, 0.7056], ["O", 0.7332, 0.3123, 0.6291], ["Hf", 0.7315, 0.8857, 0.8033], ["O", 0.4456, 0.9949, 0.7215], ["O", 0.8565, 0.0882, 0.6089], ["O", 0.8028, 0.1389, 0.7431], ["O", 0.8818, 0.8562, 0.9789], ["O", 0.8226, 0.759, 0.5042], ["O", 0.5352, 0.4726, 0.8008], ["O", 0.4999, 0.5414, 0.8993], ["O", 0.2453, 0.0868, 0.6594], ["O", 0.6503, 0.2233, 0.5536], ["O", 0.0681, 0.8149, 0.6589], ["Ti", 0.5622, 0.5923, 0.563], ["Hf", 0.4917, 0.9954, 0.9284], ["Hf", 0.4354, 0.3537, 0.7511], ["O", 0.1286, 0.506, 0.7769], ["O", 0.7963, 0.5986, 0.6593], ["O", 0.6964, 0.8991, 0.738], ["Hf", 0.8431, 0.195, 0.6785], ["O", 0.9212, 0.9283, 0.7853], ["Hf", 0.1496, 0.3938, 0.7236], ["O", 0.879, 0.3595, 0.9836], ["O", 0.1541, 0.2309, 0.5839], ["O", 0.7455, 0.8521, 0.6502], ["O", 0.6849, 0.705, 0.5813], ["O", 0.0615, 0.627, 0.85], ["O", 0.6355, 0.1243, 0.4674], ["Hf", 0.3785, 0.5011, 0.6606], ["O", 0.9615, 0.2209, 0.835], ["O", 0.0235, 0.6749, 0.9518], ["Hf", 0.0677, 0.378, 0.6197], ["O", 0.2928, 0.256, 0.723], ["O", 0.5896, 0.9848, 0.5941], ["O", 0.7371, 0.5093, 0.9385], ["O", 0.5616, 0.7426, 0.6821], ["O", 0.0657, 0.5039, 0.6798], ["Hf", 0.4261, 0.4459, 0.8518], ["O", 0.7183, 0.5069, 0.5539], ["Hf", 0.6097, 0.0626, 0.7339], ["O", 0.5219, 0.4109, 0.6934], ["Hf", 0.3622, 0.8708, 0.5442], ["O", 0.1418, 0.1341, 0.4654], ["O", 0.3773, 0.7453, 0.77], ["O", 0.2876, 0.813, 0.4916], ["Ti", 0.799, 0.441, 0.8815], ["O", 0.9445, 0.2966, 0.5746], ["O", 0.6348, 0.6342, 0.468], ["Hf", 0.6146, 0.6637, 0.9096], ["O", 0.2976, 0.0109, 0.9461], ["O", 0.5583, 0.2141, 0.7705], ["O", 0.0669, 0.9889, 0.6019], ["O", 0.0953, 0.0517, 0.7508], ["O", 0.94, 0.531, 0.5087], ["O", 0.2774, 0.8122, 0.8398], ["Hf", 0.8488, 0.6454, 0.5539], ["O", 0.6859, 0.5757, 0.7329], ["Hf", 0.9424, 0.118, 0.7824], ["Hf", 0.0419, 0.8819, 0.7255], ["O", 0.1591, 0.1009, 0.8786], ["O", 0.975, 0.0398, 0.5104], ["O", 0.3826, 0.3488, 0.9818], ["O", 0.975, 0.5278, 0.5997], ["O", 0.0733, 0.2449, 0.9533], ["O", 0.4373, 0.8766, 0.9847], ["O", 0.4041, 0.876, 0.6417], ["O", 0.5245, 0.8229, 0.8922], ["O", 0.8151, 0.3031, 0.4925], ["Hf", 0.6979, 0.4493, 0.6756], ["O", 0.4884, 0.5134, 0.5132], ["O", 0.7013, 0.3183, 0.8643], ["O", 0.0375, 0.2956, 0.763], ["O", 0.6614, 0.1208, 0.6751], ["O", 0.9237, 0.7558, 0.5984], ["O", 0.9528, 0.3964, 0.8885], ["Hf", 0.9747, 0.6448, 0.6523], ["O", 0.7745, 0.0686, 0.8288], ["O", 0.6001, 0.6955, 0.9736], ["O", 0.5122, 0.5276, 0.6139], ["O", 0.4723, 0.9751, 0.5039], ["O", 0.6003, 0.7466, 0.8137], ["O", 0.5132, 0.1492, 0.9633], ["Hf", 0.2305, 0.6599, 0.7984], ["Hf", 0.0226, 0.3993, 0.8201], ["Hf", 0.1568, 0.6303, 0.9098], ["O", 0.5674, 0.9856, 0.8033], ["Hf", 0.2715, 0.0733, 0.7293], ["O", 0.3202, 0.6635, 0.6718], ["Hf", 0.9717, 0.7778, 0.8294], ["Hf", 0.7039, 0.5796, 0.7984], ["O", 0.3054, 0.0256, 0.5785]]}, "structure_after_r2scan": {"lattice_angstrom": [[11.106, 0.0, 0.0], [0.0, 11.106, 0.0], [0.0, 0.0, 30.514]], "sites_fractional": [["Si", 0.0201, 0.042, 0.4596], ["Ge", 0.229, 0.2342, 0.4366], ["Si", 0.0069, 0.5452, 0.4627], ["Ge", 0.224, 0.7383, 0.4475], ["Si", 0.5297, 0.0216, 0.4603], ["Ge", 0.7329, 0.238, 0.4501], ["Si", 0.5248, 0.5382, 0.4617], ["Ge", 0.7463, 0.7438, 0.4521], ["Si", 0.1042, 0.3916, 0.4131], ["Ge", 0.3928, 0.1201, 0.4091], ["Si", 0.1055, 0.883, 0.4117], ["Ge", 0.3807, 0.6264, 0.4114], ["Si", 0.6127, 0.3836, 0.4135], ["Ge", 0.88, 0.1284, 0.4088], ["Si", 0.6219, 0.8817, 0.412], ["Ge", 0.8812, 0.6284, 0.4073], ["Si", 0.0027, 0.253, 0.364], ["Ge", 0.2436, 0.9984, 0.3655], ["Si", 0.0012, 0.7541, 0.3627], ["Ge", 0.2471, 0.5005, 0.3658], ["Si", 0.5045, 0.2557, 0.364], ["Ge", 0.749, 0.9994, 0.3644], ["Si", 0.5041, 0.7524, 0.3653], ["Ge", 0.7456, 0.4985, 0.3653], ["Si", 0.1223, 0.125, 0.3185], ["Ge", 0.3778, 0.375, 0.3185], ["Si", 0.1223, 0.625, 0.3185], ["Ge", 0.3778, 0.875, 0.3185], ["Si", 0.6223, 0.125, 0.3185], ["Ge", 0.8778, 0.375, 0.3185], ["Si", 0.6223, 0.625, 0.3185], ["Ge", 0.8778, 0.875, 0.3185], ["Si", 0.0027, 0.0, 0.273], ["Ge", 0.2472, 0.25, 0.273], ["Si", 0.0027, 0.5, 0.273], ["Ge", 0.2472, 0.75, 0.273], ["Si", 0.5027, 0.0, 0.273], ["Ge", 0.7472, 0.25, 0.273], ["Si", 0.5027, 0.5, 0.273], ["Ge", 0.7472, 0.75, 0.273], ["Si", 0.1223, 0.375, 0.2275], ["Ge", 0.3778, 0.125, 0.2275], ["Si", 0.1223, 0.875, 0.2275], ["Ge", 0.3778, 0.625, 0.2275], ["Si", 0.6223, 0.375, 0.2275], ["Ge", 0.8778, 0.125, 0.2275], ["Si", 0.6223, 0.875, 0.2275], ["Ge", 0.8778, 0.625, 0.2275], ["Si", 0.0027, 0.25, 0.182], ["Ge", 0.2472, 0.0, 0.182], ["Si", 0.0027, 0.75, 0.182], ["Ge", 0.2472, 0.5, 0.182], ["Si", 0.5027, 0.25, 0.182], ["Ge", 0.7472, 0.0, 0.182], ["Si", 0.5027, 0.75, 0.182], ["Ge", 0.7472, 0.5, 0.182], ["Si", 0.1223, 0.125, 0.1365], ["Ge", 0.3778, 0.375, 0.1365], ["Si", 0.1223, 0.625, 0.1365], ["Ge", 0.3778, 0.875, 0.1365], ["Si", 0.6223, 0.125, 0.1365], ["Ge", 0.8778, 0.375, 0.1365], ["Si", 0.6223, 0.625, 0.1365], ["Ge", 0.8778, 0.875, 0.1365], ["Si", 0.008, 0.9967, 0.0872], ["Ge", 0.2435, 0.248, 0.0921], ["Si", 0.0035, 0.5015, 0.0901], ["Ge", 0.2483, 0.7427, 0.0891], ["Si", 0.5043, 0.0017, 0.0939], ["Ge", 0.7506, 0.2433, 0.0874], ["Si", 0.5067, 0.4963, 0.089], ["Ge", 0.7559, 0.739, 0.0934], ["Si", 0.122, 0.3737, 0.0456], ["Ge", 0.3755, 0.1206, 0.0496], ["Si", 0.1219, 0.8588, 0.0396], ["Ge", 0.3809, 0.6191, 0.0427], ["Si", 0.6174, 0.3632, 0.0408], ["Ge", 0.8857, 0.1209, 0.0385], ["Si", 0.6299, 0.8711, 0.0551], ["Ge", 0.8759, 0.6189, 0.0422], ["Si", 0.9878, 0.2784, 0.9969], ["Ge", 0.2873, 0.9652, 0.0027], ["Si", 0.9755, 0.7543, 0.994], ["Ge", 0.2726, 0.4654, 0.9982], ["Si", 0.4711, 0.2493, 0.9998], ["Ge", 0.7644, 0.9583, 0.0028], ["Si", 0.5078, 0.7646, 0.0091], ["Ge", 0.762, 0.4739, 0.9953], ["O", 0.3058, 0.4865, 0.7268], ["O", 0.6834, 0.966, 0.9514], ["Hf", 0.2826, 0.1967, 0.8442], ["O", 0.8087, 0.7257, 0.7894], ["Hf", 0.5913, 0.1595, 0.6093], ["Hf", 0.444, 0.8583, 0.8284], ["O", 0.2833, 0.5738, 0.8512], ["O", 0.6081, 0.0751, 0.8875], ["O", 0.9938, 0.2773, 0.6657], ["O", 0.2313, 0.4031, 0.6416], ["Hf", 0.5667, 0.8295, 0.618], ["Hf", 0.3842, 0.8052, 0.7031], ["O", 0.92, 0.0104, 0.6876], ["Hf", 0.7805, 0.0116, 0.895], ["Ti", 0.0316, 0.2219, 0.8945], ["O", 0.9044, 0.7534, 0.708], ["Hf", 0.2038, 0.9116, 0.6301], ["O", 0.8018, 0.8539, 0.8638], ["O", 0.9055, 0.1203, 0.9116], ["Hf", 0.209, 0.9269, 0.89], ["O", 0.0418, 0.8925, 0.8706], ["O", 0.1297, 0.6211, 0.4696], ["Hf", 0.7626, 0.3433, 0.5557], ["O", 0.3211, 0.3512, 0.8055], ["O", 0.2224, 0.5071, 0.9459], ["O", 0.0839, 0.7756, 0.7768], ["O", 0.2931, 0.095, 0.7935], ["O", 0.4635, 0.7459, 0.5662], ["O", 0.4297, 0.2268, 0.6173], ["Hf", 0.8947, 0.9291, 0.6306], ["Hf", 0.9894, 0.1315, 0.5664], ["O", 0.3794, 0.0079, 0.871], ["O", 0.2201, 0.8061, 0.5813], ["O", 0.8354, 0.4699, 0.8151], ["O", 0.4473, 0.2624, 0.8648], ["O", 0.148, 0.3255, 0.8585], ["O", 0.216, 0.8993, 0.7075], ["Ti", 0.2793, 0.1685, 0.6096], ["Hf", 0.6036, 0.1858, 0.8365], ["O", 0.7207, 0.6004, 0.8656], ["O", 0.2285, 0.7793, 0.9265], ["O", 0.7834, 0.3576, 0.7084], ["Hf", 0.7247, 0.7456, 0.7045], ["O", 0.7191, 0.3175, 0.6289], ["Hf", 0.7207, 0.8905, 0.8029], ["O", 0.433, 0.001, 0.7218], ["O", 0.8396, 0.0927, 0.6062], ["O", 0.7897, 0.1455, 0.7424], ["O", 0.8782, 0.8582, 0.9799], ["O", 0.8144, 0.7657, 0.5037], ["O", 0.5243, 0.4785, 0.8016], ["O", 0.489, 0.5461, 0.9007], ["O", 0.2321, 0.0944, 0.6592], ["O", 0.6288, 0.2342, 0.5538], ["O", 0.0553, 0.8217, 0.6582], ["Ti", 0.5523, 0.5964, 0.563], ["Hf", 0.4844, 0.9978, 0.9289], ["Hf", 0.4233, 0.3603, 0.7518], ["O", 0.1167, 0.5097, 0.777], ["O", 0.7831, 0.6052, 0.6585], ["O", 0.6841, 0.9056, 0.7377], ["Hf", 0.8275, 0.2038, 0.678], ["O", 0.9095, 0.9343, 0.7842], ["Hf", 0.1365, 0.4005, 0.7227], ["O", 0.8752, 0.3631, 0.9839], ["O", 0.1404, 0.2382, 0.5836], ["O", 0.731, 0.8594, 0.6492], ["O", 0.6729, 0.7108, 0.58], ["O", 0.0554, 0.6393, 0.8499], ["O", 0.6332, 0.1206, 0.4687], ["Hf", 0.3668, 0.5058, 0.6611], ["O", 0.9548, 0.2222, 0.8346], ["O", 0.017, 0.6769, 0.9519], ["Hf", 0.0538, 0.3846, 0.6192], ["O", 0.2803, 0.2612, 0.7242], ["O", 0.5702, 0.9897, 0.5931], ["O", 0.7304, 0.5116, 0.9388], ["O", 0.548, 0.7495, 0.6815], ["O", 0.0499, 0.511, 0.6797], ["Hf", 0.4166, 0.4508, 0.8526], ["O", 0.7093, 0.5123, 0.5527], ["Hf", 0.5974, 0.0686, 0.7334], ["O", 0.5092, 0.4168, 0.6942], ["Hf", 0.3521, 0.8755, 0.5445], ["O", 0.1417, 0.1263, 0.4648], ["O", 0.3636, 0.7502, 0.7694], ["O", 0.2781, 0.8127, 0.4931], ["Ti", 0.7882, 0.4446, 0.8812], ["O", 0.93, 0.3027, 0.576], ["O", 0.6343, 0.6333, 0.4666], ["Hf", 0.6057, 0.6662, 0.9107], ["O", 0.2917, 0.012, 0.9469], ["O", 0.5447, 0.2186, 0.7705], ["O", 0.0529, 0.9991, 0.6017], ["O", 0.0823, 0.0581, 0.7493], ["O", 0.9328, 0.537, 0.5075], ["O", 0.2671, 0.8175, 0.8398], ["Hf", 0.8394, 0.651, 0.5527], ["O", 0.6733, 0.5834, 0.7323], ["Hf", 0.9298, 0.1233, 0.7815], ["Hf", 0.0292, 0.8886, 0.7246], ["O", 0.1533, 0.109, 0.8812], ["O", 0.9698, 0.0426, 0.5094], ["O", 0.3773, 0.35, 0.9818], ["O", 0.9636, 0.5355, 0.5991], ["O", 0.0667, 0.2497, 0.9537], ["O", 0.4316, 0.8776, 0.9858], ["O", 0.3898, 0.8819, 0.6413], ["O", 0.5168, 0.8249, 0.892], ["O", 0.8093, 0.2956, 0.4957], ["Hf", 0.6822, 0.4578, 0.6749], ["O", 0.4821, 0.5193, 0.5123], ["O", 0.6919, 0.3212, 0.8638], ["O", 0.0234, 0.3011, 0.7616], ["O", 0.6468, 0.1259, 0.6744], ["O", 0.9099, 0.763, 0.5978], ["O", 0.943, 0.4007, 0.8876], ["Hf", 0.9616, 0.6522, 0.6517], ["O", 0.7647, 0.0742, 0.8282], ["O", 0.5953, 0.6994, 0.9743], ["O", 0.5051, 0.5317, 0.6149], ["O", 0.4651, 0.9732, 0.5028], ["O", 0.5891, 0.7515, 0.8122], ["O", 0.5075, 0.1523, 0.9627], ["Hf", 0.2178, 0.665, 0.7985], ["Hf", 0.0106, 0.4011, 0.819], ["Hf", 0.1507, 0.6329, 0.9098], ["O", 0.557, 0.9916, 0.8041], ["Hf", 0.259, 0.0794, 0.7294], ["O", 0.3088, 0.6679, 0.6722], ["Hf", 0.9629, 0.787, 0.8288], ["Hf", 0.694, 0.5856, 0.7979], ["O", 0.2918, 0.033, 0.5775]]}, "definitions": "The barrier for holes is the channel's valence edge less the insulator's, and that for electrons is the insulator's conduction edge less the channel's. By our own rule, the glass's valence edge passes over one filled level for every 20 anions, which in oxides usually puts it 0.2 to 0.7 eV under the highest, and with nitrogen can put it further. Its conduction edge passes over up to as many empty levels that are spread over fewer than ten atoms.", "run_times": ["r²SCAN and HSE06 on the channel's crystal in our DFT code (8 atoms): 40 s on 16 vCPUs (AMD EPYC).", "melt, quench and vibrations of the glass with PET-MAD, 6 runs (99 atoms): 1,401 to 1,451 s each on 4 vCPUs (AMD EPYC).", "r²SCAN relaxation of the glass in our DFT code, 6 runs (99 atoms): 182 to 562 s each on 16 vCPUs (AMD EPYC).", "levels of the glass in our DFT code, once with HSE06 and twice with dielectric-dependent PBE0, 6 runs (99 atoms): 435 to 839 s each on 16 vCPUs (AMD EPYC, Intel Xeon).", "melt and quench of the insulator on the channel with PET-MAD, 10 runs (221 atoms): 618 to 2,094 s each on 16 vCPUs (AMD EPYC, Intel Xeon).", "r²SCAN relaxation of the stack in our DFT code, 10 runs (221 atoms): 302 to 654 s each on 16 vCPUs (Intel Xeon)."]}